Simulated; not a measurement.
{"stack_from_the_bottom_up": "W(110) | about 12 Cl atoms per nm² | W(110)", "subject": "The electrical resistance and the adhesion of a join that holds foreign atoms, such as an etch, a precursor or the air leaves, as at the floor of a via in a chip's wiring.", "series": ["Conductors on both sides of about 12 Cl atoms per nm² (what changes is the conductor)", "Cl between two crystals of W(110) (what changes is its amount)", "About 12 foreign atoms per nm² between two crystals of W(110) (what changes is their element)"], "method": {"structure": "Plane-wave PAW r²SCAN in our DFT code, at 0 K, with a smooth cutoff centred on 450 eV and no spin–orbit coupling. The slab has 87 atoms and 57 Å², with vacuum beyond it and a dipole correction. Its crystals share one plane lattice, at which each bulk was relaxed along the normal. Each lead's outer planes keep that bulk's spacing, and the upper ones move as one block. The rest was relaxed with 14 k-points in the plane and 0.2 eV of Gaussian smearing, without spin.", "search": "The learned potentials PET-MAD-XS and PET-MAD proposed forms, in 1,755 relaxations and short anneals. Those varied each crystal's translation and twin, the foreign atoms' places, and the number of each lead's atoms at its face (by whole formula units), which come from or go to its bulk. The first, independent searches ended 0.00, 0.09, 0.10 and 0.10 J/m² over PET-MAD's lowest, and others went on from their forms, so a lower one may well exist. r²SCAN relaxed 13 forms, and the lowest that kept both leads' crystals whole is given, whose start PET-MAD had put 0.08 J/m² over its own. The faces, their orientation and the repeat were chosen, and the foreign atoms were kept at the join and from forming a gas's molecules, so their loss wasn't tried.", "resistance": "Landauer transmission at zero bias between two semi-infinite perfect crystals, from plane-wave PAW DFT in our DFT code, in r²SCAN, PBEsol, LAK (the meta-GGA of Lebeda, Aschebrock and Kümmel) and PBEsol+SOC (with spin–orbit coupling), all on one structure. The junction's potential comes from a slab of 167 atoms, with about 15 Å or more of each crystal, k-points that span 38 Å or more, a Gaussian smearing of 0.1 eV and no search for lower electronic states. Each crystal's potential comes from a bulk run of its own. The plane waves fade out smoothly around 360 eV in r²SCAN, 390 eV in PBEsol, 570 eV in LAK and 390 eV in PBEsol+SOC. The conductance per area, G, is averaged over the electrons' energies at 300 K, with the atoms at rest, and is summed over 976 inequivalent k-points in r²SCAN, which the program refined. With G₁ and G₂ the perfect crystals' ballistic conductances, the specific resistance is 1/G − (1/G₁ + 1/G₂)/2, a formula that takes the arriving electrons' directions to be randomised. 1 fΩ m² is 10⁻¹⁵ Ω m².", "adhesion": "The work of separation is the least that was found for a cut at the join, with the foreign atoms free to take any place on either face, so a fast crack may need more. The leads' atoms only relax after each such move, though that can rebuild a face. None comes from or goes to the bulk on parting, so the faces keep any vacancies of the join. The potentials relaxed 1,054 partings, and r²SCAN their best 6. Those came from two independent searches, whose works agreed within 0.01 J/m². They tried other places for the foreign atoms only in cuts that ran among them or within about a plane of the nearest, though then from any depth, and only relaxed the other cuts. Each half keeps the stack's plane lattice, and was shaken and relaxed by r²SCAN, with no other search for reconstructions. The energies are single points with 30 k-points and 0.15 eV of smearing, extrapolated to none, each with a search for lower electronic states, which tries other magnetic orders in r²SCAN only. PBEsol and RPBE use r²SCAN's structures, scaled evenly to their own mean volume of the two leads."}, "checks_and_errors": {"resistance": "This method missed its lab check. On sharp joins of 27 pairs of elemental metals, the main method differed from the resistances measured in cold, mostly sputtered multilayers by a factor of 1.8 on average, with 16 too high, and several off by over threefold. A magnet counted by a quarter of the sum of its two spins' resistances. Without the 4 pairs that mix most in those samples the mean factor was 1.6. Where two pairs' measurements differ by over 75%, it ordered them rightly 83% of the time. Through a layer of h-BN it was many orders of magnitude under the one measurement, whose transferred sheet may not have been in clean contact. We found no usable measurement for a conducting liner, a residue or a compound's join. As a second code, SIESTA with TBtrans repeated 88 of our smaller junctions in PBEsol, on the same structures and by the same formula. Of those, 53 had a liner or residue, and 81 were drawn at random. It gave no result on 2 more. It hadn't finished 2 more. Our DFT code's whole resistance differed from SIESTA's by a median 1.9%, and by at most 17%.", "adhesion": "Works of adhesion missed our lab check, on 12 similar pairs, nearly all with Cu. Clean cells at 0 K differed from the measurements, most of which were made hot, by 99% of their size on average (10 too high).", "our_tests_of_these_stacks": "In 12 stacks, longer leads with refined k-points moved the resistance by under 4%, but by 9% through graphene. In eight, denser k-points moved the work by under 1%. The structure is far less sure. Nearly tied forms have differed twofold in resistance. In ten such joins a repeat of 1.6 to 2 times the area, with nearly the same amount, changed the resistance by a median 11% and by up to 33%. It changed the work by a median 11% and by up to 43%, except that the weakest join's doubled. Those changes include any misses of the searches. In 12 drawn at random, a search of twice the effort from another seed ended over 0.01 J/m² lower twice and higher twice, by up to 0.09 J/m² (about 4% of a typical work). ", "limits": "A join with foreign atoms is in the lowest form that was found with the conductors' faces free to rearrange, and not as a process would leave it. Leads of one conductor are aligned or twinned, so their clean join has no ordinary grain boundary and little or no resistance, whereas two conductors' has its own. The repeat is too small for wide islands. Semilocal functionals can make an oxide or a halide conduct too well."}, "layers_in_r²SCAN": {"lower W": {"crystal": "bcc", "surface_cells": 8, "principal_strains_in_the_plane_percent": [0.0, 0.0], "strain_along_the_normal_percent": 0.0}, "Cl": {"atoms": {"Cl": 7}, "atoms_per_nm2": 12.3, "range_of_their_heights_A": 2.89}, "upper W": {"crystal": "bcc", "surface_cells": 8, "principal_strains_in_the_plane_percent": [0.0, 0.0], "strain_along_the_normal_percent": 0.0, "least_angle_between_its_closest_rows_and_those_of_the_crystal_below_deg": 0}, "the_conductor's_atoms_at_the_join_beyond_two_perfect_faces": 0}, "resistance": {"by_method": {"r²SCAN": {"specific_resistance_fOhm_m2": 119, "conductance_per_fOhm_m2": 0.008332, "perfect_crystal's_ballistic_conductance_per_fOhm_m2": 0.802, "percent_of_channels_reflected": 99.0, "program's_estimate_of_the_k_sum's_error_in_the_conductance_percent": 1.0}, "PBEsol": {"specific_resistance_fOhm_m2": 90.3, "conductance_per_fOhm_m2": 0.01094, "perfect_crystal's_ballistic_conductance_per_fOhm_m2": 0.885, "percent_of_channels_reflected": 98.8, "program's_estimate_of_the_k_sum's_error_in_the_conductance_percent": 1.0}, "LAK": {"specific_resistance_fOhm_m2": 128, "conductance_per_fOhm_m2": 0.00771, "perfect_crystal's_ballistic_conductance_per_fOhm_m2": 0.698, "percent_of_channels_reflected": 98.9, "program's_estimate_of_the_k_sum's_error_in_the_conductance_percent": 1.0}, "PBEsol+SOC": {"specific_resistance_fOhm_m2": 90.2, "conductance_per_fOhm_m2": 0.01093, "perfect_crystal's_ballistic_conductance_per_fOhm_m2": 0.75, "percent_of_channels_reflected": 98.5, "program's_estimate_of_the_k_sum's_error_in_the_conductance_percent": 1.0}}, "range_across_methods_as_percent_of_their_mean": 35.7, "what_it_adds_to_a_via_of_10_by_10_nm_in_r²SCAN_ohm": 1190}, "adhesion": {"the weakest cut": {"work_of_separation_J_m2": {"r²SCAN": 0.07, "PBEsol": 0.03, "RPBE": -0.03}, "Cl_atoms_on_each_half": {"lower": 3, "upper": 4}, "outer_layers_of_each_relaxed_half_ending_at_its_face": {"lower": "8 W / 8 W / 3 Cl", "upper": "8 W / 8 W / 4 Cl"}, "work_functions_of_the_parted_faces_in_r²SCAN_eV": {"lower half": 4.28, "upper half": 4.38}}}, "other_low_forms": [{"r²SCAN_energy_over_the_given_form_J_m2": 0.015, "r²SCAN_specific_resistance_fOhm_m2": 171, "doubts": ["Some of these results are doubtful; see the notes after them."], "notes_on_the_results": {"doubts": ["In r²SCAN: under 1% of the channels pass, so this is tunnelling, for which the method gives only trends and orders of magnitude."]}}, {"r²SCAN_energy_over_the_given_form_J_m2": 0.056, "r²SCAN_specific_resistance_fOhm_m2": 41.5}], "with_copper_for_comparison": {"Cu(111) | about 12 Cl atoms per nm² | Cu(111)": {"specific_resistance_fOhm_m2": {"r²SCAN": 182, "PBEsol": 129, "LAK": 200}, "work_of_separation_J_m2": {"r²SCAN": 0.04, "PBEsol": 0.02, "RPBE": -0.03}}}, "bonds_and_charges_in_r²SCAN": {"Cl": {"its_atoms": {"Cl": {"atoms": 7, "mean_bader_charge_e": -0.62}}, "their_neighbours": {"Cl-Cl": {"shortest_A": 3.37}, "Cl-W": {"shortest_A": 2.46, "within_2.96_A": {"for_each_atom": 2.7, "mean_A": 2.54}}}, "the_leads'_atoms_that_it_touches_beyond_that_range": {"W": {"atoms": 16, "mean_bader_charge_e": 0.2}}}, "the leads' deeper relaxed planes": {"lower W": {"W": {"atoms": 16, "mean_bader_charge_e": 0.03}}, "upper W": {"W": {"atoms": 16, "mean_bader_charge_e": 0.04}}}, "net_bader_charge_e_per_nm2": {"Cl": -7.6}}, "notes": ["From the bottom up, the repeat's layers of atoms around the Cl are 8 W / 8 W / 4 Cl / 3 Cl / 8 W / 8 W, with 2.2, 2.0, 2.8, 1.9 and 2.2 Å between their mean heights. One plane there is crossed by no bond of under 3.16 Å between the leads' atoms.", "A small or negative work, as in r²SCAN, PBEsol and RPBE, is unsure, since these methods have no long-range dispersion and only r²SCAN relaxed the gap. A negative one can mean that the rearranged halves lie lower, or that the faces repel at that gap in that method."], "structure": {"about": "The relaxed slab. Its first 16 atoms and its next 16 are perfect crystal, which the lower and the upper lead continue.", "cell_A": [[7.7624, 0.0, 0.0], [2.5875, 7.3185, 0.0], [0.0, 0.0, 39.0]], "atoms_A": [["W", 5.175, 3.659, 8.741], ["W", 5.175, 6.404, 8.741], ["W", 2.587, 1.83, 8.741], ["W", 2.587, 4.574, 8.741], ["W", 0.0, 0.0, 8.741], ["W", 7.762, 2.744, 8.741], ["W", 7.762, 5.489, 8.741], ["W", 5.175, 0.915, 8.741], ["W", 6.469, 4.574, 6.5], ["W", 3.881, 0.0, 6.5], ["W", 3.881, 2.744, 6.5], ["W", 3.881, 5.489, 6.5], ["W", 1.294, 0.915, 6.5], ["W", 1.294, 3.659, 6.5], ["W", 9.056, 6.404, 6.5], ["W", 6.469, 1.83, 6.5], ["W", 7.09, 5.27, 28.828], ["W", 7.09, 2.526, 28.828], ["W", 9.677, 7.1, 28.828], ["W", 1.915, 4.355, 28.828], ["W", 1.915, 1.611, 28.828], ["W", 4.502, 6.185, 28.828], ["W", 4.502, 3.441, 28.828], ["W", 4.502, 0.696, 28.828], ["W", 8.384, 6.185, 31.068], ["W", 8.384, 3.441, 31.068], ["W", 0.621, 0.696, 31.068], ["W", 3.209, 5.27, 31.068], ["W", 3.209, 2.526, 31.068], ["W", 5.796, 7.1, 31.068], ["W", 5.796, 4.355, 31.068], ["W", 5.796, 1.611, 31.068], ["W", 1.298, 0.873, 15.371], ["W", 1.297, 3.631, 15.522], ["W", 9.05, 6.439, 15.529], ["W", 6.465, 1.874, 15.372], ["W", 6.422, 4.605, 15.357], ["W", 3.903, 0.028, 15.403], ["W", 3.863, 2.717, 15.395], ["W", 3.929, 5.461, 15.358], ["W", 2.589, 1.847, 13.223], ["W", 2.575, 4.585, 13.248], ["W", 0.003, 0.002, 13.23], ["W", 7.759, 2.744, 13.228], ["W", 7.774, 5.481, 13.249], ["W", 5.174, 0.898, 13.223], ["W", 5.182, 3.658, 13.206], ["W", 5.168, 6.407, 13.207], ["W", 3.878, 2.743, 10.986], ["W", 3.882, 5.49, 10.986], ["W", 1.289, 0.915, 10.983], ["W", 1.296, 3.661, 10.985], ["W", 9.054, 6.403, 10.985], ["W", 6.474, 1.831, 10.983], ["W", 6.469, 4.574, 10.986], ["W", 3.885, 0.002, 10.986], ["W", 3.204, 2.522, 22.051], ["W", 5.815, 7.003, 22.155], ["W", 5.721, 4.386, 22.17], ["W", 5.88, 1.56, 22.158], ["W", 8.343, 6.241, 22.145], ["W", 8.395, 3.471, 22.203], ["W", 0.614, 0.771, 22.168], ["W", 3.179, 5.276, 22.199], ["W", 4.503, 3.452, 24.334], ["W", 4.49, 0.713, 24.313], ["W", 7.093, 5.282, 24.354], ["W", 7.081, 2.52, 24.35], ["W", 9.665, 7.1, 24.353], ["W", 1.918, 4.35, 24.327], ["W", 1.906, 1.614, 24.333], ["W", 4.509, 6.192, 24.348], ["W", 5.794, 4.358, 26.585], ["W", 5.791, 1.612, 26.582], ["W", 8.386, 6.183, 26.575], ["W", 8.384, 3.439, 26.587], ["W", 0.621, 0.699, 26.585], ["W", 3.208, 5.269, 26.587], ["W", 3.208, 2.527, 26.577], ["W", 5.795, 7.104, 26.582], ["Cl", 2.277, 0.914, 20.236], ["Cl", 3.192, 6.727, 17.349], ["Cl", 2.764, 3.22, 17.547], ["Cl", 9.244, 4.968, 20.238], ["Cl", 5.032, 2.866, 20.241], ["Cl", 7.592, 6.879, 17.568], ["Cl", 7.165, 3.342, 17.348]]}, "run_times": ["r²SCAN relaxation of a bulk crystal, in our DFT code (1 atoms): 5 s on 8 vCPUs (AMD EPYC).", "r²SCAN relaxation of the bulk crystals on their common plane lattice, in our DFT code (1 atoms): 11 s on 16 vCPUs (AMD EPYC).", "search for the stack's forms with the learned potentials PET-MAD-XS and PET-MAD, 7 runs (86 to 87 atoms): 520 to 1,549 s each on 16 vCPUs (AMD EPYC).", "r²SCAN relaxation of the stack, in our DFT code, 13 runs (84 to 87 atoms): 13 to 41 s each on one H200.", "r²SCAN single point of a strained bulk crystal, in our DFT code (1 atoms): 15 s on 16 vCPUs (AMD EPYC).", "r²SCAN single point, in our DFT code, 5 runs (43 to 87 atoms): 19 to 38 s each on one H200.", "search for the weakest cut with the learned potentials PET-MAD-XS and PET-MAD, 2 runs (87 atoms): 154 to 171 s each on 16 vCPUs (AMD EPYC, Intel Xeon).", "r²SCAN relaxation of one of the parted halves, in our DFT code, 12 runs (42 to 45 atoms): 8 to 11 s each on one H200.", "PBEsol relaxation of a bulk crystal, in our DFT code (1 atoms): 4 s on 8 vCPUs (AMD EPYC).", "PBEsol single point, in our DFT code, 3 runs (43 to 87 atoms): 13 to 21 s each on one H200.", "RPBE relaxation of a bulk crystal, in our DFT code (1 atoms): 5 s on 8 vCPUs (AMD EPYC).", "RPBE single point, in our DFT code, 3 runs (43 to 87 atoms): 13 to 21 s each on one H200.", "r²SCAN transmission in our DFT code, 6 runs (167 atoms): 66 to 415 s each on one H200.", "PBEsol transmission in our DFT code, 2 runs (167 atoms): 76 to 370 s each on one H200.", "LAK transmission in our DFT code, 2 runs (167 atoms): 91 to 467 s each on one H200.", "PBEsol+SOC transmission in our DFT code (167 atoms): 340 s on one H200.", "PBEsol+SOC transmission in our DFT code (167 atoms): 2,074 s on one H100."]}